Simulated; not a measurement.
{"formula": "MgHf6Zr", "space_group": "Amm2", "property": "orbital make-up of the electronic states", "method": {"name": "r²SCAN, with Löwdin's projections of the states", "program": "our DFT code", "known_error": "In our tests on 61 crystals, our DFT code and VASP agreed within 0.05 eV on a centre and 1 point on a share nine times in ten, but another choice of orbitals often changes a share by 10 to 60% of itself, and typically moves a centre by 0.1 eV, or by 0.3 for an early metal's d and 0.7 for a metal's p."}, "notes": ["Our DFT code projects the states on free atoms' orbitals, made orthogonal by Löwdin's method, and our own script averages over energy, so counts and shares are approximate.", "A shell's centre is the mean energy of the middle 80% of its filled states, over all its element's atoms, and its marks are the means around their 10% and 90% points. Its count includes its share of the bonds, so a formally empty shell has one too.", "Energies are from the Fermi level, and states are counted down to −17 eV. A shell may have gaps between its marks, so its centre is a mean and needn't be a level. Weight in a distant band can pull a mark far out, and the centre too.", "Densities of states are of both spins, and are converged to about 5%, except beside narrow peaks and in dips. Those at the Fermi level are averaged over about 0.1 eV, so beside a steep edge they take in its tail.", "The rest of the states lies in shells that aren't named, such as most elements' outer s, or in no orbital, as between the atoms. Most metals' empty p shells aren't projected on, so their neighbours' counts and shares take in part of that weight.", "These states are calculated without spin–orbit coupling, which would split Hf 5d."], "structure": {"cell": {"a": 5.053, "b": 6.386, "c": 11.068}, "sites": [["Mg", "2a", 0, 0, 0], ["Hf", "2a", 0, 0, 0.4968], ["Hf", "2b", 0.5, 0, 0.3325], ["Hf", "4d", 0, 0.2444, 0.2503], ["Hf", "4e", 0.5, 0.2506, 0.5827], ["Zr", "2b", 0.5, 0, 0.8327]], "relaxed_in": "r²SCAN", "starting_structure": "a calculated one from the Alexandria database"}, "values": {"filled_shells": {"Hf 5d": {"electrons_per_atom": 3.1, "centre_eV": -1.5, "lower_mark_eV": -3.2, "upper_mark_eV": -0.4}, "Zr 4d": {"electrons_per_atom": 3.2, "centre_eV": -1.42, "lower_mark_eV": -3.2, "upper_mark_eV": -0.3}}, "states_at_the_fermi_level_per_eV_per_atom": 0.61, "mean_states_per_eV_per_atom_in_ranges_from_the_fermi_level": {"−1.5 to 0 eV": 1.1, "−0.3 to 0 eV": 0.79, "0 to 0.3 eV": 0.7, "0 to 1.5 eV": 1.07}, "shares_at_the_fermi_level_percent": {"Hf 5d": 68, "Zr 4d": 15, "the rest": 17}, "states_at_the_fermi_level_per_eV_per_atom_of_its_element": {"Hf 5d": 0.55, "Zr 4d": 0.75}}, "ground_state": {"method": "r²SCAN", "program": "our DFT code", "energy_above_hull_meV_per_atom": 56, "magnetic_order": "none"}, "notes_on_the_results": {"notes": ["Within 1.5 eV of the Fermi level the density of states, per eV and atom and averaged over about 0.1 eV, is highest (1.64) at −0.50 eV. It stays above half of that from −1.68 to −0.18 eV, which reaches beyond those 1.5 eV. Within 1.5 eV of the Fermi level it is lowest (0.57) at −0.10 eV."]}, "run_times": {"this_property": ["Our DFT code, r²SCAN single point with density of states (8 atoms, 7×7×7 k-mesh, 1,872-point k-mesh for the density of states): 1.8 min on 16 vCPUs (Intel Xeon)."]}}